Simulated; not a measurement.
{"formula": "CsPbScF6", "space_group": "P312", "property": "band gap", "method": {"name": "HSE06, without phonons or spin–orbit coupling, but for the values that name the coupling", "program": "dft", "known_error": "In our tests on ten halides of Tl or Pb, HSE06 without spin–orbit coupling missed the measured gap by 0.3 eV on average, either way."}, "notes": ["HSE06's band edges were sought on its k-mesh, at points where the ground state's bands lie at or near their edges, and where its own levels pointed to a narrower gap. So a place that symmetry doesn't fix is usually taken from those bands, and is only rough.", "The change that spin–orbit coupling makes to the gap is from HSE06 made self-consistent with it.", "In our tests on five halides of Tl or Pb, HSE06's gap with the coupling was 0.4 to 1.0 eV narrower than the measured one.", "Coordinates of k are in the reciprocal axes of the conventional cell."], "values": {"band_gap_eV": 6.15, "gap_type": "indirect", "valence_top_at": "near k = (0.33, 0.33, 0.45)", "conduction_bottom_at": "A", "least_direct_gap_eV": 6.43, "least_direct_gap_at": "A", "band_gap_with_spin_orbit_eV": 5.79, "least_direct_gap_with_spin_orbit_eV": 5.9}, "structure": {"cell": {"a": 6.177, "c": 6.043}, "sites": [["Cs", "1a", 0, 0, 0], ["Pb", "1d", "1/3", "2/3", 0.5], ["Sc", "1f", "2/3", "1/3", 0.5], ["F", "6l", 0.4079, 0.0499, 0.3119]], "relaxed_in": "r²SCAN", "starting_structure": "a calculated one from the Alexandria database"}, "ground_state": {"method": "r²SCAN", "program": "dft", "energy_above_hull_meV_per_atom": 63, "band_gap_eV": 5.26, "band_gap_with_spin_orbit_eV": 4.88, "magnetic_order": "none"}, "run_times": {"this_property": ["HSE06 single point with band energies, 2 runs (9 atoms, 3×3×3 k-mesh): 17 s (bands at 4 k-points) and 27 s (bands at 6 k-points) on 16 vCPUs (Intel Xeon).", "HSE06+SOC single point with band energies (9 atoms, 3×3×3 k-mesh, bands at 4 k-points): 2.8 min on 16 vCPUs (Intel Xeon).", "Together these used 56 vCPU-minutes."]}}